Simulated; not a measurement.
{"formula": "AgBr", "space_group": "Fm-3m", "property": "relaxed structure and ground state", "method": {"name": "vdW-DF-cx", "program": "VASP 6.6.1", "in_general": "The crystal is relaxed with density functional theory in VASP, a plane-wave PAW code, using vdW-DF-cx, a nonlocal van der Waals functional, with spin. DFT starts from a learned potential's guess (PET-MAD or PET-OMat) where that lies near the starting structure, and from the starting structure too where the guess goes far. A few collinear magnetic orders are tried wherever a moment survives, and the relaxation keeps the starting symmetry unless such an order lowers it. All this is at 0 K, for perfectly ordered crystals, without zero-point energy, spin–orbit coupling or a Hubbard U. VASP gives the energies, forces and stresses, and our own optimiser moves the atoms and the cell, with the stress corrected for the finite cutoff."}, "values": {"volume_Å3_per_atom": 23.24, "density_g_per_cm3": 6.71, "formation_energy_eV_per_atom": -0.278, "band_gap_eV": 0.56, "least_direct_gap_eV": 2.55, "magnetic_order": "none"}, "structure": {"cell": {"a": 5.708}, "sites": [["Ag", "4a", 0, 0, 0], ["Br", "4b", 0.5, 0.5, 0.5]], "relaxed_in": "vdW-DF-cx", "starting_structure": "a measured one from the Crystallography Open Database", "before_relaxation": {"space_group": "Fm-3m", "cell": {"a": 5.772}, "sites": [["Ag", "4a", 0, 0, 0], ["Br", "4b", 0.5, 0.5, 0.5]]}}, "measured": ["Measured at an unlisted temperature: a = 5.772 Å (Hull and Keen, Physical Review B, 1999; COD 9011682). The relaxed volume is 3.3% smaller."], "notes_on_the_results": {"notes": ["Relaxed AgBr: space group Fm-3m, 2 atoms in the primitive cell, 23.24 Å³ per atom, 6.71 g/cm³", "Neighbours: Ag has 6 Br at 2.85 Å [AgBr₆ octahedron]. Br has 6 Ag at 2.85 Å.", "Formation energy: −0.278 eV per atom, from fcc Ag (space group Fm-3m) and solid Br₂ (space group Cmce).", "Magnetism: no moments. No lower state came from starting with parallel or opposed spins.", "Band gap (vdW-DF-cx): 0.56 eV, indirect, from L to Γ. The least direct gap is 2.55 eV, at Γ."]}, "run_times": {"this_calculation": ["VASP, vdW-DF-cx single point, 5 runs: from 9 s (2 atoms, 6×6×6 k-mesh, light settings) to 23 s (4 atoms, 108 k-points, spin-polarised, light settings) on 16 vCPUs, summing to 78 s.", "The learned potential PET-OMat, finite-difference Hessian to precondition DFT's relaxation (2 atoms): 12 s on 4 vCPUs (AMD EPYC).", "VASP, vdW-DF-cx relaxation (2 atoms, 6×6×6 k-mesh, 4 steps): 38 s on 16 vCPUs (AMD EPYC).", "VASP, vdW-DF-cx single point with band energies (2 atoms, 432 k-points, bands at 109 k-points): 25 s on 16 vCPUs (AMD EPYC).", "Together these used 38 vCPU-minutes."]}}